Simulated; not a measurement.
{"formula": "VMo3", "space_group": "Fm-3m", "property": "shifts of the vibrations at Γ with pressure", "method": {"name": "harmonic modes at Γ, from force constants by perturbation theory in r²SCAN, in cells with 2% less and more volume, with the shape and atoms relaxed", "program": "The DFT code, with our own scripts for the modes and their slopes", "known_error": "In our only test on a metal, Sb, the slope was nearly twice the measured one, while in 14 insulators without moments, half of 62 measured slopes, all under 10 cm⁻¹ per GPa, were met within 0.4."}, "notes": ["A Grüneisen parameter is −d ln ν/d ln V, and a slope is that times the frequency over the bulk modulus, both at zero pressure and 0 K.", "In our tests on 20 non-magnetic metals in r²SCAN, 1.5 times the k-points along each axis changed the highest line's Grüneisen parameter by 3% or less in 18, and by 10 and 14% in the other two.", "In our tests, two codes' Grüneisen parameters differed by up to 0.15 for lines above 170 cm⁻¹, and mostly by up to 0.4 for those from 90 to 150, and none under 90 was compared.", "The k-points can move a metal's low modes far: in our tests a denser mesh raised one by half in one metal, and made a large imaginary one real in another."], "caution": "Some of these results are doubtful; see the notes after them.", "values": {"highest_mode_slope_cm-1_per_GPa": 1.8, "highest_mode_gruneisen_parameter": 1.6, "least_gruneisen_parameter_of_modes_from_50_cm-1": 1.6, "modes": [{"frequency_cm-1": 224, "symmetry": "T2g", "allowed_in": "Raman", "gruneisen_parameter": 1.77, "slope_cm-1_per_GPa": 1.6, "kinetic_energy_and_motion": "Mo 100%"}, {"frequency_cm-1": 235, "symmetry": "T1u", "allowed_in": "infrared", "gruneisen_parameter": 1.72, "slope_cm-1_per_GPa": 1.6, "kinetic_energy_and_motion": "Mo 91%"}, {"frequency_cm-1": 282, "symmetry": "T1u", "allowed_in": "infrared", "gruneisen_parameter": 1.6, "slope_cm-1_per_GPa": 1.8, "kinetic_energy_and_motion": "V 76%, Mo 24%"}], "bulk_modulus_GPa": 255}, "structure": {"cell": {"a": 6.214}, "sites": [["V", "4a", 0, 0, 0], ["Mo", "4b", 0.5, 0.5, 0.5], ["Mo", "8c", 0.25, 0.25, 0.25]], "relaxed_in": "r²SCAN", "starting_structure": "a calculated one from the Open Quantum Materials Database"}, "ground_state": {"method": "r²SCAN", "program": "dft", "energy_above_hull_meV_per_atom": 3, "magnetic_order": "none"}, "notes_on_the_results": {"notes": ["If it's really a metal, free electrons largely hide the infrared lines.", "A separate calculation of its harmonic spectrum, by frozen waves, found no imaginary mode at its own wavevectors."]}, "run_times": {"this_property": ["r²SCAN relaxation in a fixed cell, 3 runs (4 atoms, 15×15×15 k-mesh, 1 step): 12 to 14 s each on 4 vCPUs (Intel Xeon), summing to 38 s.", "r²SCAN DFPT Γ-point phonons with their ground state, 3 runs (4 atoms, 15×15×15 k-mesh): 1.7 to 2.6 min each on 16 vCPUs (Intel Xeon), summing to 6.5 min.", "Together these used 1.8 vCPU-hours."]}}